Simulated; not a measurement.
{"formula": "Pb5(PO4)3Cl", "space_group": "P6_3/m", "property": "relaxed structure and ground state", "method": {"name": "LDA", "program": "dft", "in_general": "The crystal is relaxed with density functional theory in a plane-wave PAW code, using LDA, the local density approximation, with spin. DFT starts from a learned potential's guess (PET-MAD or PET-OMat) where that lies near the starting structure, and from the starting structure too where the guess goes far. A few collinear magnetic orders are tried wherever a moment survives, and the relaxation keeps the starting symmetry unless such an order lowers it. All this is at 0 K, for perfectly ordered crystals, without zero-point energy, spin–orbit coupling, a Hubbard U or long-range dispersion forces.", "caveats": ["Spin–orbit coupling, which is left out, may narrow this gap. In our tests on 186 insulators with lead, pooled over methods from PBE and r²SCAN to hybrids and G₀W₀, it took 0.3 eV off the gap in the median, and up to 1.4.", "Its PAW files were made for PBE, and in tests two programs' LDA formation energies typically differed by 0.01 eV per atom, and by 0.02 in oxides."]}, "values": {"volume_Å3_per_atom": 14.34, "density_g_per_cm3": 7.48, "formation_energy_eV_per_atom": -2.131, "band_gap_eV": 3.21, "least_direct_gap_eV": 3.47, "magnetic_order": "none"}, "structure": {"cell": {"a": 9.838, "c": 7.188}, "sites": [["Pb", "4f", "1/3", "2/3", 0.0037], ["Pb", "6h", 0.2504, 0.003, 0.25], ["P", "6h", 0.4079, 0.3756, 0.25], ["O", "6h", 0.1468, 0.6645, 0.25], ["O", "6h", 0.5246, 0.1151, 0.25], ["O", "12i", 0.0914, 0.3599, 0.5771], ["Cl", "2b", 0, 0, 0]], "relaxed_in": "LDA", "starting_structure": "a measured one from the Crystallography Open Database", "before_relaxation": {"space_group": "P6_3/m", "cell": {"a": 10.002, "c": 7.341}, "sites": [["Pb", "4f", "1/3", "2/3", 0.0048], ["Pb", "6h", 0.2547, 0.006, 0.25], ["P", "6h", 0.4104, 0.3785, 0.25], ["O", "6h", 0.1437, 0.6554, 0.25], ["O", "6h", 0.5248, 0.1154, 0.25], ["O", "12i", 0.0866, 0.3616, 0.5802], ["Cl", "2b", 0, 0, 0]]}}, "measured": ["Measured at an unlisted temperature: a = 10.002 Å and c = 7.341 Å (Mills et al., American Mineralogist 97, 415, 2012; COD 9016900). The relaxed volume is 5.3% smaller. In the measured cell, the relaxed fractional coordinates put every atom within 0.08 Å of its measured place."], "notes_on_the_results": {"notes": ["Relaxed Pb₅(PO₄)₃Cl: space group P6_3/m, 42 atoms in the primitive cell, 14.34 Å³ per atom, 7.48 g/cm³", "Neighbours: Pb1 has 9 O (3 at 2.54, 3 at 2.62 and 3 at 2.82 Å). Pb2 has 6 O (5 at 2.35 to 2.59 and 1 at 2.96 Å) and 2 Cl at 3.04 Å. P has 4 O (3 at 1.54 and 1 at 1.56 Å). O1 has 1 P at 1.54 Å and 3 Pb (2 at 2.54 and 1 at 2.96 Å). O2 and O3 have 1 P at 1.54 to 1.56 Å and 3 Pb at 2.35 to 2.82 Å. Cl has 6 Pb at 3.04 Å. The shortest Pb–P distance is 3.19 Å and Pb–Pb 3.54 Å.", "Formation energy: −2.131 eV per atom, from fcc Pb (space group Fm-3m), black P (space group Cmce; measured enthalpies usually start from red P or else from white P, which lies higher), O₂ molecules and Cl₂ molecules.", "Magnetism: no moments survive from a start with parallel spins.", "Band gap (LDA): 3.21 eV, indirect, from a point near k = (0, 0, 0.38) to Γ. The least direct gap is 3.47 eV, at a point near k = (0, 0, 0.12). Spin–orbit coupling, which is left out, may narrow this gap. In our tests on 186 insulators with lead, pooled over methods from PBE and r²SCAN to hybrids and G₀W₀, it took 0.3 eV off the gap in the median, and up to 1.4. Here k is in the reciprocal axes of the conventional cell."]}, "run_times": {"this_calculation": ["The learned potential PET-MAD, first guess at the structure, which DFT may not use (42 atoms): 20 s on 4 vCPUs (AMD EPYC).", "LDA single point (42 atoms, 36 k-points, spin-polarised): 15 s on 16 vCPUs (Intel Xeon).", "LDA relaxation, 2 runs (42 atoms): 13 s (96 k-points, 2 steps) and 25 s (36 k-points, 9 steps) on 16 vCPUs (Intel Xeon).", "LDA single point with band energies, 2 runs (42 atoms, 36 k-points): 12 s (bands at 15 k-points) and 23 s (bands at 49 k-points) on 16 vCPUs (Intel Xeon).", "Together these used 25 vCPU-minutes."]}}